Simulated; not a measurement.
{"formula": "Ta5Mo4Mn", "space_group": "P4/mmm", "property": "relaxed structure and formation energy", "method": {"name": "r²SCAN", "program": "dft", "known_error": "On alloys and other crystals with few anions or none in our tests, it missed measured formation enthalpies by 0.05 eV per atom and volumes by 1.5% on average. Its competing phases and elements may have used any of our builds. Put on one zero, their energies agreed within 0.13 meV per atom in nine of ten, but about one magnetic run in fifty ended in another state."}, "notes": ["A learned potential took the relaxation's first steps, and DFT finished it. No distortion of lower symmetry was looked for, except any that an order of spins or orbitals brings, so the crystal may be unstable against one.", "The values with spin–orbit coupling rest on a further run, with no atom moved. All the others leave it out.", "The hull is built from a list of measured and predicted phases of these elements, in the same method. Most of those were relaxed by a learned potential and then loosely by DFT, which in a few left the potential's cell as it was.", "In our tests the cohesive energies of 22 transition metals missed by 0.4 eV per atom on average, and a compound carries its elements' errors in proportion.", "The states at the Fermi level are averaged over about 0.1 eV.", "A label such as Ta1 counts that element's sites, in the structure's order.", "The formation energy is relative to bcc Ta, bcc Mo and antiferromagnetic δ-Mn (lower in r²SCAN than its usual form).", "Our list of phases has no other structure of this formula, so none was compared."], "values": {"formation_energy_eV_per_atom": -0.158, "energy_above_hull_meV_per_atom": 27, "cohesive_energy_eV_per_atom": 6.71, "band_gap_eV": 0.0, "states_at_fermi_level_per_eV_per_atom": 0.52, "unenhanced_sommerfeld_coefficient_mJ_per_K2_per_mol_of_atoms": 1.23, "density_g_per_cm3": 13.79, "volume_Å3_per_atom": 16.18, "magnetic_order": "none", "formation_energy_with_spin_orbit_eV_per_atom": -0.167, "band_gap_with_spin_orbit_eV": 0.0, "states_at_fermi_level_with_spin_orbit_per_eV_per_atom": 0.51, "dimensions_of_bonding": 3, "is_polar": false, "nearest_neighbours_Å": {"Ta–Mn": 2.7, "Ta–Mo": 2.77}, "neighbours": {"Ta1": "8 Mo at 2.77 Å and 6 Ta (4 at 3.18 and 2 at 3.25 Å)", "Ta2": "8 Mo (4 at 2.77 and 4 at 2.78 Å) and 6 Ta (4 at 3.18, 1 at 3.23 and 1 at 3.25 Å)", "Ta3": "4 Mn at 2.70 Å, 4 Mo at 2.77 Å and 6 Ta (1 at 3.00, 4 at 3.18 and 1 at 3.23 Å)", "Mo1": "8 Ta (4 at 2.77 and 4 at 2.78 Å) and 6 Mo (4 at 3.18 and 2 at 3.24 Å)", "Mo2": "8 Ta at 2.77 Å, 1 Mn at 3.12 Å and 5 Mo (4 at 3.18 and 1 at 3.24 Å)", "Mn": "8 Ta at 2.70 Å, 2 Mo at 3.12 Å and 4 Mn at 3.18 Å"}, "lowest_mixture_of_other_formulas": [{"formula": "TaMo", "space_group": "Pm-3m", "share_of_atoms": 0.8, "formation_energy_eV_per_atom": -0.199, "structure_is_from": "OQMD"}, {"formula": "TaMn", "space_group": "Pm-3m", "share_of_atoms": 0.2, "formation_energy_eV_per_atom": -0.131, "structure_is_by_analogy": true}], "energy_above_that_mixture_meV_per_atom": 27}, "structure": {"cell": {"a": 3.184, "c": 15.96}, "sites": [["Ta", "1a", 0, 0, 0], ["Ta", "2g", 0, 0, 0.2037], ["Ta", "2g", 0, 0, 0.4061], ["Mo", "2h", 0.5, 0.5, 0.1016], ["Mo", "2h", 0.5, 0.5, 0.3047], ["Mn", "1d", 0.5, 0.5, 0.5]], "relaxed_in": "r²SCAN", "before_relaxation": {"source": "a calculated one from the Alexandria database", "space_group": "P4/mmm", "cell": {"a": 3.201, "c": 16.019}, "sites": [["Ta", "1a", 0, 0, 0], ["Ta", "2g", 0, 0, 0.2036], ["Ta", "2g", 0, 0, 0.4058], ["Mo", "2h", 0.5, 0.5, 0.1016], ["Mo", "2h", 0.5, 0.5, 0.3049], ["Mn", "1d", 0.5, 0.5, 0.5]]}}, "notes_on_the_results": {"notes": ["The relaxed crystal is itself among the listed phases, one from Alexandria.", "This is the lowest state found from 11 collinear starts. With the two compared states relaxed and with the full k-points, this state lies 93 meV per Mn below parallel spins."]}, "run_times": {"relaxation_and_ground_state": ["The learned potential PET-OMat, first guess at the structure, which DFT may not use (10 atoms): 10 s on 4 vCPUs (AMD EPYC).", "r²SCAN single point, 7 runs (10 atoms): from 10 s (288 k-points, light settings) to 33 s (512 k-points, spin-polarised) on 4 vCPUs (AMD EPYC), summing to 2.1 min.", "r²SCAN single point, 7 runs (spin-polarised, light settings): from 10 s (20 atoms, 144 k-points) to 53 s (40 atoms, 72 k-points) on 16 vCPUs (AMD EPYC), summing to 2.7 min.", "r²SCAN relaxation, 4 runs (10 atoms): from 9 s (288 k-points, 4 steps) to 23 s (512 k-points, spin-polarised, 5 steps) on 16 vCPUs (AMD EPYC), summing to 58 s.", "r²SCAN single point (10 atoms, 288 k-points, spin-polarised, light settings): 68 s on 4 vCPUs (AMD EPYC).", "r²SCAN single point (20 atoms, 144 k-points, spin-polarised, light settings): 62 s on 16 vCPUs (AMD EPYC).", "r²SCAN single point with band energies (10 atoms, 288 k-points, bands at 162 k-points): 10 s on 16 vCPUs (AMD EPYC).", "r²SCAN single point with density of states (10 atoms, 162 k-points, 1,296-point k-mesh for the density of states): 22 s on 4 vCPUs (AMD EPYC).", "r²SCAN+SOC single point with density of states (10 atoms, 162 k-points, 1,296-point k-mesh for the density of states): 26 s on 16 vCPUs (AMD EPYC).", "Together these used 1.7 vCPU-hours."]}}